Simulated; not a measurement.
{"formula": "SnS2", "space_group": "P-3m1", "property": "a calculation that gave no result", "of": {"calculation": "a search for hops in a learned potential", "settings": {"ion": "S", "by": "interstitial"}}, "method": {"name": "a search for hops in a learned potential, for the crystal as relaxed in r²SCAN+rVV10", "program": "UPET 0.3.1, and the DFT code"}, "notes": ["The remaining notes are on the crystal's structure and ground state.", "The gap in r²SCAN+rVV10 is typically 20 to 30% too narrow, by our tests."], "structure": {"cell": {"a": 3.661, "c": 5.965}, "sites": [["Sn", "1a", 0, 0, 0], ["S", "2d", "1/3", "2/3", 0.2455]], "relaxed_in": "r²SCAN+rVV10", "starting_structure": "a measured one from the Crystallography Open Database"}, "ground_state": {"method": "r²SCAN+rVV10", "program": "dft", "energy_above_hull_meV_per_atom": 0, "magnetic_order": "none"}, "notes_on_the_results": {"notes": ["No barrier is given for interstitial S, since the search in the learned potential failed to reach the saddle of a hop that may decide the barrier, and a second search, in PET-OMat, gave no sound path either. So DFT had no sound path to calculate. The search ran in the learned potential PET-MAD, in a supercell of 54 atoms that repeats every 11.0 Å, with the crystal's lattice held. The interstitial and its saddles were then relaxed again in a cell of 324 atoms (19.0 Å), whose energies are given. The potential has no notion of charge. The interstitial can rest in several forms. Form A is at (0.14, 0.29, 0.35), with 1 Sn at 2.46 Å and 1 S at 1.97 Å. Form B, which is 0.38 eV higher, is at (0.00, 0.24, 0.50), with 2 S at 2.06 Å. Energies are counted from the interstitial's lowest form. The interstitial's lowest hops are one from form A to form A, in which 2 atoms move together, by 2.77 and 2.73 Å, with its saddle at 0.40 eV; another from form A to form A, in which 2 atoms move together, by 2.77 and 2.73 Å, at 0.40 eV in the smaller cell; one from form A to form B, in which 2 atoms move together, by 2.73 and 2.07 Å, at 0.42 eV (0.60 in the smaller cell); one from form A to form B, in which 2 atoms move together, by 2.07 and 1.35 Å, at 0.46 eV; one from form A to form A, in which 2 atoms move together, by 1.35 and 1.35 Å, at 0.46 eV. A saddle that is given only for the smaller cell couldn't be followed into the larger. Of 40 candidate hops, 8 were followed to a saddle. As the potential relaxes them, without DFT, the hops that it followed to a saddle cross the crystal along a, or along a like direction in a separate row at 0.40 eV, which is at best an upper limit. That figure doesn't count as a value. Halfway along, and roughly relaxed by the potential in the smaller cell, one hop whose saddle wasn't reached lies at 0.12 eV. The search broke down there, so that is no result. Its band had its highest image at 2.97 eV when given up, which is no result either. The search was then repeated with PET-OMat as the potential. As the potential relaxes them, without DFT, the hops that it followed to a saddle cross the crystal in the ab plane at 0.30 eV, which is at best an upper limit. That figure doesn't count as a value. As the potential relaxes it, a form of the interstitial has equivalent places 0.5 Å apart, which the search counts as one. No saddle was sought for the step between them, so if the path needs that step, the barrier may be higher. Halfway along, and roughly relaxed by the potential in the smaller cell, one hop whose saddle wasn't reached lies at 0.08 eV. The search broke down there, so that is no result. Every barrier, place, length and energy here, but the perfect crystal's, comes from structures that the learned potential relaxed and DFT didn't. Fixed settings of the search for hops, unless a run says otherwise: BFGS relaxes the defect's forms to 0.015 eV/Å or for 150 steps, whichever comes first. Each hop is first relaxed halfway along, in up to 5 of the roomiest ways past the atoms in between. Only hops that may bear on a barrier, and a few more, get a band, by one of those ways. Another way gets one only if its middle lies below that band's top, so a lower way can be missed. A band starts with 5 to 9 images between its ends, and has springs of 1 eV/Å² and the improved tangent. FIRE moves it to 0.3 eV/Å or for 25 steps, and then, with its top image climbing and looser limits for the others, to 0.04 eV/Å or for 80 steps. A band that passes a resting place is split there. A top image that hasn't settled is then moved on its own, by BFGS. A hop is given up if its ends relax to other places, if over 0.12 eV/Å is left on its top image, or if an atom jumps over 2.2 Å between images. In a larger cell BFGS relaxes each form and saddle to 0.01 eV/Å or for 110 steps, with a saddle kept from moving along its band. Any band still running 120 minutes into the search is stopped, and so is any relaxation at 180 minutes. Within one search, any second potential only recalculates the energies, with no atom moved, and its figures aren't given here."]}, "run_times": {"this_calculation": ["The learned potential PET-MAD, relaxations and nudged elastic bands for an interstitial's hops, then single points of the smaller cell in PET-OMat (55 atoms, at least 8 paths, minima and saddles relaxed again with 325 atoms): 68 min on 16 vCPUs (AMD EPYC).", "The learned potential PET-OMat, relaxations and nudged elastic bands for an interstitial's hops, then single points of the smaller cell in PET-MAD (55 atoms, at least 3 paths, minima and saddles relaxed again with 325 atoms): 22 min on 16 vCPUs (AMD EPYC).", "Together these used 24 vCPU-hours."]}}